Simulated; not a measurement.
{"formula": "Y2Hf2O5S2", "space_group": "I4/mmm", "property": "dielectric response", "method": {"name": "r²SCAN perturbation theory, at 0 K", "program": "dft", "known_error": "In our tests against measurements, in r²SCAN, electronic permittivities under 5, in transition metals' compounds, were typically 10% off (4 crystals), and static ones under 20 were 4% off (85, mostly measured at room temperature)."}, "notes": ["The indices and the reflectance, at normal incidence, hold well below the gap and above the vibrations, and the polarisability is by Clausius and Mossotti's relation. A single permittivity is a mean over directions, and the single index and the reflectance follow from the mean electronic permittivity. The principal indices are listed lowest first, and the birefringence is their spread.", "Tensors have x along a and y in the plane of a and b, and a Born tensor is that of the atom at its site's listed position, with a row for each direction of the field. An element's sites are numbered in the structure's order.", "The listed frequencies are harmonic, at Γ and transverse, with each degenerate set given once. Stability away from Γ wasn't calculated.", "The values leave out spin–orbit coupling.", "The remaining notes are on the crystal's structure and ground state.", "The gap in r²SCAN is typically 20 to 30% too narrow, by our tests."], "structure": {"cell": {"a": 3.91, "c": 23.669}, "sites": [["Y", "4e", 0, 0, 0.328], ["Hf", "4e", 0, 0, 0.0821], ["O", "2a", 0, 0, 0], ["O", "8g", 0, 0.5, 0.1071], ["S", "4e", 0, 0, 0.2073]], "relaxed_in": "r²SCAN", "starting_structure": "a calculated one from the Alexandria database"}, "values": {"static_permittivity": 15.3, "electronic_permittivity": 4.79, "ionic_permittivity": 10.5, "refractive_index": 2.19, "principal_refractive_indices": [2.151, 2.209, 2.209], "birefringence": 0.058, "reflectance_below_the_gap": 0.139, "electronic_polarisability_Å3_per_formula_unit": 24.1, "static_permittivity_tensor": [[16.8, 0, 0], [0, 16.8, 0], [0, 0, 12.2]], "electronic_permittivity_tensor": [[4.88, 0, 0], [0, 4.88, 0], [0, 0, 4.62]], "born_charges_e": [{"site": "Y", "mean": 3.65, "tensor": [[3.96, 0, 0], [0, 3.96, 0], [0, 0, 3.02]]}, {"site": "Hf", "mean": 5.4, "tensor": [[5.03, 0, 0], [0, 5.03, 0], [0, 0, 6.15]]}, {"site": "O1", "mean": -2.81, "tensor": [[-0.9, 0, 0], [0, -0.9, 0], [0, 0, -6.62]]}, {"site": "O2", "mean": -2.68, "tensor": [[-1.9, 0, 0], [0, -4.17, 0], [0, 0, -1.96]]}, {"site": "S", "mean": -2.28, "tensor": [[-2.46, 0, 0], [0, -2.46, 0], [0, 0, -1.93]]}], "infrared_active_frequencies_cm-1": [118, 154, 185, 194, 257, 262, 435, 612, 865], "permittivity_that_each_adds": [0.11, 0.11, 0.0, 3.54, 3.48, 1.72, 0.41, 0.82, 0.29], "other_optical_frequencies_cm-1": [53, 129, 155, 228, 235, 254, 299, 315, 318, 510, 612], "highest_polar_longitudinal_frequency_cm-1": 957}, "ground_state": {"method": "r²SCAN", "program": "dft", "energy_above_hull_meV_per_atom": 26, "magnetic_order": "none"}, "notes_on_the_results": {"notes": ["Of the 10.5 that the ions add to the mean permittivity, 3.54 comes from the vibration at 194 cm⁻¹ (kinetic energy 73% S and 27% Y), 3.48 from that at 257 cm⁻¹ (89% O and 11% Hf) and 1.72 from that at 262 cm⁻¹ (58% S and 32% Y). The lowest vibration that adds 0.1 or more is at 118 cm⁻¹ (46% Y, 31% Hf and 17% S), and adds 0.11. The polar vibrations' mean frequency, weighted by what each adds and taken over inverse squares, is 235 cm⁻¹.", "The lowest optical vibration's kinetic energy is 62% Hf, 24% Y and 12% O, and the highest one's 96% O.", "The structure's symmetry forbids piezoelectricity."]}, "run_times": {"this_property": ["r²SCAN DFPT Γ-point phonons, permittivity and Born charges with their ground state (11 atoms, 100 k-points, further k-points of its own for the field's response): 31 s on 16 vCPUs (AMD EPYC)."]}}